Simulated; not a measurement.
{"formula": "CrFeNi3", "space_group": "C2/m", "property": "orbital make-up of the electronic states", "method": {"name": "r²SCAN, with Löwdin's projections of the states", "program": "our DFT code", "known_error": "In our tests on 61 crystals, our DFT code and VASP agreed within 0.05 eV on a centre and 1 point on a share nine times in ten, but another choice of orbitals often changes a share by 10 to 60% of itself, and typically moves a centre by 0.1 eV, or by 0.3 for an early metal's d and 0.7 for a metal's p."}, "notes": ["Our DFT code projects the states on free atoms' orbitals, made orthogonal by Löwdin's method, and our own script averages over energy, so counts and shares are approximate.", "A shell's centre is the mean energy of the middle 80% of its filled states, over all its element's atoms, and its marks are the means around their 10% and 90% points. Its count includes its share of the bonds, so a formally empty shell has one too.", "Energies are from the Fermi level, and states are counted down to −12 eV, or −17 for Cr 3d. A shell may have gaps between its marks, so its centre is a mean and needn't be a level. Weight in a distant band can pull a mark far out, and the centre too.", "Densities of states are of both spins, and are converged to about 5%, except beside narrow peaks and in dips. Those at the Fermi level are averaged over about 0.1 eV, so beside a steep edge they take in its tail.", "The rest of the states lies in shells that aren't named, such as most elements' outer s, or in no orbital, as between the atoms. Most metals' empty p shells aren't projected on, so their neighbours' counts and shares take in part of that weight.", "The remaining notes are on the crystal's structure and ground state.", "r²SCAN puts the magnetic metals Cr, Fe and Co too low in energy beside many of their compounds, so one that has been made can seem unstable, most of all where that element is among its competing phases.", "r²SCAN can give a metal moments that are too large, or that the real one lacks, and can choose the wrong order."], "values": {"filled_shells": {"Cr 3d": {"electrons_per_atom": 5.1, "centre_eV": -2.0, "lower_mark_eV": -4.1, "upper_mark_eV": -0.4}, "Fe 3d": {"electrons_per_atom": 6.6, "centre_eV": -3.27, "lower_mark_eV": -5.2, "upper_mark_eV": -1.0}, "Ni 3d": {"electrons_per_atom": 8.8, "centre_eV": -2.2, "lower_mark_eV": -4.0, "upper_mark_eV": -0.7}}, "states_at_the_fermi_level_per_eV_per_atom": 0.84, "mean_states_per_eV_per_atom_in_ranges_from_the_fermi_level": {"−1.5 to 0 eV": 1.63, "−0.3 to 0 eV": 1.03, "0 to 0.3 eV": 0.77, "0 to 1.5 eV": 0.71}, "shares_at_the_fermi_level_percent": {"Ni 3d": 56, "Cr 3d": 22, "Fe 3d": 10, "the rest": 13}, "states_at_the_fermi_level_per_eV_per_atom_of_its_element": {"Cr 3d": 0.91, "Fe 3d": 0.4, "Ni 3d": 0.78}}, "structure": {"cell": {"a": 7.984, "b": 3.559, "c": 7.978, "beta": 89.78}, "sites": [["Cr", "4i", 0.1518, 0, 0.4464], ["Fe", "4i", 0.3535, 0, 0.0559], ["Ni", "4i", 0.0532, 0, 0.146], ["Ni", "4i", 0.2446, 0, 0.7575], ["Ni", "4i", 0.4532, 0, 0.3435]], "relaxed_in": "r²SCAN", "starting_structure": "a calculated one from the Alexandria database"}, "ground_state": {"method": "r²SCAN", "program": "our DFT code", "energy_above_hull_meV_per_atom": 125, "magnetic_order": "antiferromagnetic"}, "notes_on_the_results": {"notes": ["Within 1.5 eV of the Fermi level the density of states, per eV and atom and averaged over about 0.1 eV, is highest (2.48) at −1.25 eV. Within 1.5 eV of the Fermi level it is lowest (0.54) at +1.45 eV."]}, "run_times": {"this_property": ["Our DFT code, r²SCAN single point with density of states (20 atoms, 363 k-points, 2,000-point k-mesh for the density of states, spin-polarised): 5.4 min on 16 vCPUs (Intel Xeon)."]}}